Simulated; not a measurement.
{"formula": "Sr3Au3Sn", "space_group": "C2/m", "property": "Mössbauer parameters", "of": {"nucleus": "119Sn"}, "method": {"name": "r²SCAN", "program": "dft", "known_error": "In our tests its isomer shifts missed 27 measured ones by 0.12 mm/s on average, and its splittings were typically a quarter off, and too large for tin(II)."}, "notes": ["The parameters are for atoms at rest. Velocities are for the γ ray of 23.87 keV. The splitting has the sign of eQVzz, for the excited level's tabulated quadrupole moment Q of −132 mb (Stone, IAEA, INDC(NDS)-0833, 2021).", "The isomer shift is against CaSnO₃ or SnO₂, from the density at the nucleus by a straight line that is fitted to the measured shifts of 27 sites. How well it ranks similar crystals hasn't been tested.", "Spin–orbit coupling is left out, which can move the gradients at and beside Au and Sn. In our tests it moved some heavy elements' by next to nothing, and Bi's in Bi₂Se₃ by over half."], "structure": {"cell": {"a": 11.789, "b": 4.562, "c": 15.835, "beta": 109.58}, "sites": [["Sr", "4i", 0.0232, 0, 0.3849], ["Sr", "4i", 0.1059, 0, 0.9228], ["Sr", "4i", 0.2421, 0, 0.2292], ["Au", "4i", 0.3694, 0, 0.4584], ["Au", "4i", 0.3902, 0, 0.9235], ["Au", "4i", 0.4731, 0, 0.7711], ["Sn", "4i", 0.2616, 0, 0.6018]], "relaxed_in": "r²SCAN", "starting_structure": "a calculated one from the Alexandria database"}, "values": {"sites": {"Sn": {"isomer_shift_mm_per_s": 2.03, "quadrupole_splitting_mm_per_s": -0.99, "Vzz_1e21_V_per_m2": 11.7, "asymmetry": 0.32, "Vzz_axis": "at 77° to its shortest bond (to Au)"}}}, "ground_state": {"method": "r²SCAN", "program": "dft", "energy_above_hull_meV_per_atom": 59, "magnetic_order": "none"}, "notes_on_the_results": {"notes": ["By Löwdin's projections, Sn's valence shell holds 1.44 s and 3.07 p electrons, of which the p orbital along the axis of Vzz holds 0.95 electrons, and the two across it 1.06 each on average. These counts move charge from anions to cations, so they compare only between sites with like neighbours, and to about 0.03 electron. In our tests an imbalance of under 0.2 electron followed the gradient poorly. In a few test crystals an s electron was worth about +3.6 mm/s of shift, and a p electron −0.4."]}, "run_times": {"this_property": ["r²SCAN single point with electric field gradients, 2 runs (14 atoms): 18 s (288 k-points) and 38 s (540 k-points) on 16 vCPUs (AMD EPYC).", "r²SCAN single point (14 atoms, 288 k-points): 50 s on 16 vCPUs (Intel Xeon).", "Together these used 28 vCPU-minutes."]}}